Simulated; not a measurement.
{"formula": "Ba2PdCu3Ge4", "space_group": "P-4m2", "property": "electric field gradients and quadrupole couplings", "method": {"name": "r²SCAN", "program": "our DFT code", "known_error": "In our tests on 74 crystals, 83 quadrupole couplings of various elements lay typically 10% from the measured ones, and within 25% four times in five, though small ones can be far off."}, "notes": ["The gradients are for atoms at rest. Vzz is the tensor's principal value of largest size. A coupling is the size of eQVzz/h, for the isotope's tabulated quadrupole moment Q (Stone, IAEA, INDC(NDS)-0833, 2021). A site's number counts its element's sites in the structure's order.", "The gradient at Pd is what is left of large parts that cancel. In our repeats of gradients over 0.3 × 10²¹ V/m² that passed our other checks, our DFT code's and VASP's sizes differed by over a quarter at 3 of 36 sites of Pd and 12 of 55 of Pt."], "caution": "Some of these results are doubtful; see the notes after them.", "values": {"sites": {"Ba": {"Vzz_1e21_V_per_m2": 0.21, "asymmetry": 0.38, "isotope": "137Ba", "quadrupole_coupling_size_MHz": 1.19, "highest_NQR_line_MHz": 0.611}, "Pd": {"Vzz_1e21_V_per_m2": 5.43, "asymmetry": 0.0, "isotope": "105Pd", "quadrupole_coupling_size_MHz": 86.7, "highest_NQR_line_MHz": 26.0}, "Cu1": {"Vzz_1e21_V_per_m2": 0.98, "asymmetry": 0.0, "Vzz_axis": "along c", "isotope": "63Cu", "quadrupole_coupling_size_MHz": 5.21, "highest_NQR_line_MHz": 2.61}, "Cu2": {"Vzz_1e21_V_per_m2": 0.47, "asymmetry": 0.72, "Vzz_axis": "along c (towards a neighbouring Ge)", "isotope": "63Cu", "quadrupole_coupling_size_MHz": 2.48, "highest_NQR_line_MHz": 1.35}, "Ge1": {"Vzz_1e21_V_per_m2": -13.2, "asymmetry": 0.0, "isotope": "73Ge", "quadrupole_coupling_size_MHz": 62.3, "highest_NQR_line_MHz": 10.4}, "Ge2": {"Vzz_1e21_V_per_m2": -12.3, "asymmetry": 0.0, "isotope": "73Ge", "quadrupole_coupling_size_MHz": 58.4, "highest_NQR_line_MHz": 9.74}, "Ge3": {"Vzz_1e21_V_per_m2": 3.1, "asymmetry": 0.91, "isotope": "73Ge", "quadrupole_coupling_size_MHz": 14.7, "highest_NQR_line_MHz": 2.28}}}, "structure": {"cell": {"a": 4.424, "c": 10.431}, "sites": [["Ba", "2g", 0, 0.5, 0.2511], ["Pd", "1a", 0, 0, 0], ["Cu", "1b", 0.5, 0.5, 0], ["Cu", "2g", 0, 0.5, 0.6185], ["Ge", "1c", 0.5, 0.5, 0.5], ["Ge", "1d", 0, 0, 0.5], ["Ge", "2g", 0, 0.5, 0.8831]], "relaxed_in": "r²SCAN", "starting_structure": "a calculated one from the Alexandria database"}, "ground_state": {"method": "r²SCAN", "program": "our DFT code", "energy_above_hull_meV_per_atom": 76, "magnetic_order": "none"}, "notes_on_the_results": {"notes": ["By Löwdin's projections, Cu1's d orbitals hold 9.69 electrons, and dxy + dx²−y² − (dxz + dyz)/2 − dz² is −0.02, with z along the axis of Vzz; Cu2's d orbitals hold 9.69 electrons, and dxy + dx²−y² − (dxz + dyz)/2 − dz² is −0.04, with z along the axis of Vzz. These counts move charge from anions to cations, so they compare only between sites with like neighbours, and to about 0.03 electron. A positive imbalance makes Vzz more positive, but uneven p orbitals, which aren't counted, often outweigh it.", "At Ba, Pd, Ge1, Ge2 and Ge3, a coarser mesh of k-points may change the gradient by up to a quarter, or by 0.04 × 10²¹ V/m² where it is small.", "Where the asymmetry is near 1, Vzz's sign and axis say little."]}, "run_times": {"this_property": ["Our DFT code, r²SCAN single point with electric field gradients, 2 runs (10 atoms): 26 s (968 k-points) and 43 s (1,960 k-points) on 16 vCPUs (AMD EPYC).", "Our DFT code, r²SCAN single point (10 atoms, 432 k-points): 48 s on 4 vCPUs (AMD EPYC).", "Together these used 22 vCPU-minutes."]}}